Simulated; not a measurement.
{"formula": "Mo2AlB2", "space_group": "Cmmm", "property": "optical response and colour of a metal", "method": {"name": "r²SCAN", "program": "dft", "known_error": "In our tests on 21 metals, its reflectance near 633 nm missed the measured one by 4 percentage points in the median, but by 19 to 28 in copper, TiN and AuAl₂, and in an earlier test by 38 in VN."}, "notes": ["The spectrum is that of independent particles, without local fields or spin–orbit coupling. The free electrons' damping isn't calculated, but taken as 0.1 eV. The transitions between bands are smeared by 0.1 eV, and their lifetimes, which would smooth peaks and dips, are left out.", "A reflectance is a flat surface's at normal incidence, and the colour is that of its mirror reflection in daylight. They and ε are means over polarisations. The film is free-standing and has that mean ε, and the sunlight is AM1.5G. The sphere is far smaller than the wavelength, and a value for a range is a mean over photon energy. The dip is the lowest clear local minimum from 390 to 750 nm, and its place is only rough.", "The lowest plasmon is taken as the first energy at which ε₁ rises through zero with an ε₂ under 2, or under 5 if that zero is sharp. The strongest peak of energy loss can lie far higher. Over 8 eV ε₁ often grazes zero, so the plasmon can be many eV wide, and another zero could have counted. Its energy hasn't been tested against measurement."], "structure": {"cell": {"a": 3.069, "b": 11.499, "c": 3.132}, "sites": [["Mo", "4i", 0, 0.1436, 0], ["Al", "2c", 0.5, 0, 0.5], ["B", "4j", 0, 0.2931, 0.5]], "relaxed_in": "r²SCAN", "starting_structure": "a calculated one from the Open Quantum Materials Database"}, "values": {"unscreened_plasma_energy_of_free_electrons_eV": 4.95, "least_unscreened_plasma_energy_over_polarisations_eV": 2.85, "polarisation_of_plasmon_and_onset": "along c", "lowest_plasmon_eV": 23.15, "interband_onset_eV": null, "reflectance_percent": {"450 nm": 55, "550 nm": 44, "633 nm": 42, "650 nm": 43}, "permittivity_at_633_nm": {"ε1": 14, "ε2": 11}, "dip_in_reflectance": {"wavelength_nm": 600, "reflectance_percent": 42}, "interband_ε2": {"0.5 eV": 37, "0.75 eV": 21, "1 eV": 11, "1.25 eV": 8.1, "1.5 eV": 8.0, "2 eV": 11, "3 eV": 23, "5 eV": 10}, "colour_CIELAB": {"L*": 72, "a*": 1, "b*": -10, "C*": 10}, "sunlight_absorbed_by_an_opaque_piece_percent": 48, "daylight_through_a_10_nm_film_percent": 26, "width_of_hyperbolic_range_eV": 0.45, "absorption_of_a_small_sphere_in_water_um2_per_um3": {"400 to 700 nm": 8.2, "700 to 1350 nm": 5.9}, "mean_interband_ε2_from_800_to_2500_nm": 15}, "ground_state": {"method": "r²SCAN", "program": "dft", "energy_above_hull_meV_per_atom": 21, "magnetic_order": "none"}, "notes_on_the_results": {"notes": ["The free electrons' plasma energy is 4.95 eV (4.3 along a, 2.8 along b and 6.8 along c). The plasmon is given for light polarised along c, where the crystal conducts best. That polarisation's ε₁ first rises through zero at 1.86 eV, but with an ε₂ of 8.9 that is too damped to count as a plasmon. The lowest zero that is sharp, or has little loss, is the plasmon at 23.15 eV.", "Up to 8 eV, the mean ε₂ of the transitions between bands has a local peak of 28 at 2.7 eV. For light polarised along c, the ε₂ of the transitions between bands is already over 1 at 0.3 eV, the lowest energy that is looked at, so no onset is given. A clear window, in which it stays under 1 just above the plasmon, is looked for only where the plasmon lies under 5 eV.", "At 633 nm, by axis, ε is 17 + 12i along a, 24 + 13i along b and 1.9 + 8.6i along c. Depending on the polarisation, it reflects 43% along a, 47% along b and 36% along c, a contrast of 11 points.", "Between 0.5 and 5 eV, a small sphere of it in water absorbs with its most prominent peak at 1.79 eV, where its cross-section for each volume is 8.9 μm² per μm³ and ε is −1.6 + 9.1i for the polarisation that absorbs most. By 5 eV that cross-section has risen further, to 36. The sphere's plasmon needs ε₁ near −3.5 and a small ε₂.", "From 1.00 eV to 1.45 eV the crystal is hyperbolic: ε₁ is negative for one polarisation and positive for another, and in both larger in size than ε₂. The loss matters least at 1.15 eV, where ε is 1.9 + 6.4i along a, 13 + 7.8i along b and −27 + 17i along c. Its lower end is set by the positive ε₁, and just beyond it ε is 8.6 + 8.8i along b. Its upper end is set by the negative ε₁, and just beyond it ε is −11 + 11i along c.", "The remaining notes are on the crystal's structure and ground state.", "Another structure of this formula, one from Alexandria in space group P4/mbm, lies 21 meV per atom below the crystal."]}, "run_times": {"this_property": ["r²SCAN single point with independent-particle optics (5 atoms, 1,050 k-points, 525-point k-mesh for the optics, 48 bands, k·p interpolation between the k-points): 34 s on 4 vCPUs (AMD EPYC)."]}}